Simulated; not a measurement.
{"formula": "K3Ag3As2", "space_group": "R-3m", "property": "self-trapping of a carrier as a small polaron", "of": {"carrier": "hole"}, "method": {"name": "r²SCAN+rVV10 supercell at one k-point, searched from several distortions in PBEsol, with the carrier's self-interaction avoided by taking its energy from an orbital of the distorted, neutral cell and its forces from a run with a twentieth of it", "program": "VASP 6.6.1, with our DFT code for the permittivities", "known_error": "In 34 cases in oxides and halides, of which only three were free holes, it agreed with measurement on whether a carrier traps itself."}, "notes": ["A starting distortion around a single atom was calculated for As and Ag, and for no other element.", "The remaining notes are on the crystal's structure and ground state.", "The gap in r²SCAN+rVV10 is typically 20 to 30% too narrow, by our tests."], "values": {"trapping_energy_eV": 0.0}, "structure": {"cell": {"a": 5.909, "c": 21.313}, "sites": [["K", "3a", 0, 0, 0], ["K", "6c", 0, 0, 0.4089], ["Ag", "9d", 0.5, 0, 0.5], ["As", "6c", 0, 0, 0.2557]], "relaxed_in": "r²SCAN+rVV10", "starting_structure": "a measured one from the Crystallography Open Database"}, "ground_state": {"method": "r²SCAN+rVV10", "program": "our DFT code", "energy_above_hull_meV_per_atom": 0, "magnetic_order": "none"}, "notes_on_the_results": {"notes": ["The supercell has 48 atoms, and its images lie 11.5 Å apart. In that cell, at one mean-value k-point, away from Γ, VASP relaxed two starting distortions with PBEsol, in which none bound the hole, and then the likeliest of them with r²SCAN+rVV10. In r²SCAN+rVV10, at that k-point, the undistorted cell's highest filled orbital is 49% on Ag, 43% on As and 8% on K, counting only what lies within spheres about the atoms.", "No self-trapped hole was found. From the likeliest starting structure it spread too far to count as localised in both functionals, even when the forces that it exerts on the atoms were artificially increased. So the trapping energy is given as 0. A large polaron, wider than the cell, isn't ruled out."]}, "run_times": {"this_property": ["Our DFT code, r²SCAN single point, 2 runs (8 atoms): 6 s (50 k-points) and 6 s (196 k-points) on 4 vCPUs (AMD EPYC).", "Our DFT code, r²SCAN single point with band energies, 2 runs (8 atoms, 50 k-points): 4 s (bands at 12 k-points) and 7 s (bands at 48 k-points) on 4 vCPUs (AMD EPYC).", "Our DFT code, r²SCAN DFPT Γ-point phonons, permittivity and Born charges with their ground state (8 atoms, 128 k-points, further k-points of its own for the field's response): 62 s on 16 vCPUs (AMD EPYC)."]}}